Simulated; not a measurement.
{"material": "I4/mmm TaNi₂(001) on Fm-3m Pt(100)", "family": "joints between two conductors", "design": {"substrate": "Pt", "film": "TaNi2", "fit": 1}, "method": "One abrupt interface between two stoichiometric slabs in vacuum, at 0 K, with the film strained to the substrate. Indices are on the axes of each space group's standard setting. Each crystal was relaxed beforehand in r²SCAN+rVV10 in VASP. The learned potential PET-MAD ranked its faces and endings, and with D3 chose the arrangement, and but for magnetic metals and some other magnets set the film's thinning and inner displacements and each slab's far face, which DFT holds as they are. r²SCAN+rVV10 in our DFT code (PAW, 480 eV, dipole correction) relaxed up to 6 Å on each side of the interface, and the same atoms of each slab alone, for up to three pairs of endings. The values are those of the pair with the highest work of separation less the cost of its two cuts, which is the potential's less what the bare slabs gain in DFT.", "check_against_measurements": {"summary": "The works were compared with published values for 30 pairs. The 6 pairs of solid elements, whose values rest on estimated surface energies, were 0.27 J/m² off (root mean square), but the 24 of a metal on a carbide, nitride or boride, mostly measured as liquid drops and then raised by 28% (the median by which the solid metals' calculated surface energies exceed their liquids' measured surface tensions), were 1.3 J/m² too high on average, and their differences hardly beat predicting none (1.15 against 1.26 J/m²). The work functions of 41 faces, nearly all of elements, were 0.31 eV off, and 0.11 eV too low on average. Works between other compounds, and the distance, are unchecked. About a fifth of the library was added after this comparison: most of its magnets, ordered alloys and semimetals, every crystal of over 24 atoms, and those with Pr, Nd or a noble gas.", "properties": {"work of separation": {"bar": "missed, with an error in a change of 1.18 J/m², against a bar of 0.45 and 1.44 for predicting no change", "least_change_taken_as_resolved": "1.45 J/m²"}, "contact potential": {"bar": "missed, with an error in a change of 0.41 eV, against a bar of 0.30 and 0.82 for predicting no change", "least_change_taken_as_resolved": "0.45 eV"}}}, "warnings": ["Nothing tests how far the two crystals would react in time, or whether this interface could be grown. Other faces, endings or oxygen contents can give very different values."], "substrate": {"formula": "Pt", "space_group": "Fm-3m", "lattice_lengths_A": [3.935, 3.935, 3.935], "face": "(100)", "cells_in_the_ending": 1, "outer_planes_before_relaxing": "Pt, Pt at 2.0 Å", "bare_work_function_eV": 5.83}, "film": {"formula": "TaNi2", "space_group": "I4/mmm", "lattice_lengths_A": [3.135, 3.135, 7.807], "face": "(001)", "cells_in_the_ending": 1, "outer_planes_before_relaxing": "Ni, Ta at 1.3 Å, Ni at 2.6 Å", "on_the_relaxed_bare_face": "each element's outermost atom lies at a depth of 0.0 Å for Ni and 1.3 Å for Ta", "note": "The lattice lengths are the unstrained crystal's, and the bare levels the strained film's.", "bare_work_function_eV": 5.23}, "fit": "4 cells of TaNi₂(001) on 5 of Pt(100), with [100] along [01-3], in 38.7 Å² and 66 atoms; the film is strained by −0.8% and −0.8% in the plane and +0.7% along its normal", "values": {"work_of_separation_J_per_m2": 5.12, "shortest_distance_across_A": 2.38, "contact_potential_eV": -0.6}, "standard_errors": {}, "definitions": {"work_of_separation_J_per_m2": "The energy to part the interface into two relaxed slabs, with the film still strained.", "shortest_distance_across_A": "The shortest distance between an atom of the substrate and one of the film.", "contact_potential_eV": "The film's work function less the substrate's, on the bare faces that join."}, "search": ["the learned potential PET-MAD, with D3's dispersion, relaxed 32 placings, and has a work of separation of 4.99 J/m² for this one", "TaNi₂ ends, before relaxing and in one cell of its face, in Ni, Ta at 1.3 Å, Ni at 2.6 Å"], "other_endings": [], "bonding": "shortest distance across 2.38 Å (Ni–Pt, the film's atom first); contacts within 1.17 times their covalent radii and 0.7 Å of both atoms' shortest: Ni–Pt 31.0 per nm² at 2.38–2.72 Å, Ta–Pt 10.3 per nm² at 2.81 Å", "structure": {"cell_A": [[2.783, 5.566, 0.0], [-5.566, 2.783, 0.0], [0.0, 0.0, 35.84]], "symbols": "Pt Pt Pt Pt Pt Pt Pt Pt Pt Pt Pt Pt Pt Pt Pt Pt Pt Pt Pt Pt Pt Pt Pt Pt Pt Pt Pt Pt Pt Pt Ni Ta Ni Ni Ta Ni Ni Ta Ni Ni Ta Ni Ni Ta Ni Ni Ta Ni Ni Ta Ni Ni Ta Ni Ni Ta Ni Ni Ta Ni Ni Ta Ni Ni Ta Ni", "substrate_atoms": 30, "positions_from_the_learned_potential_A": [[-1.39, 4.18, 6.95], [-2.78, 2.78, 8.86], [-1.39, 4.17, 10.82], [-2.78, 2.78, 12.78], [-1.38, 4.15, 14.76], [-2.77, 2.79, 16.7], [-1.39, 6.96, 6.95], [-2.78, 5.57, 8.86], [-1.39, 6.96, 10.82], [-2.77, 5.57, 12.78], [-1.38, 6.98, 14.76], [-2.63, 5.81, 16.82], [-4.17, 4.18, 6.95], [2.78, 5.57, 8.86], [-4.18, 4.17, 10.82], [-0.0, 0.01, 12.78], [-4.14, 4.17, 14.76], [-0.22, 0.12, 16.8], [1.39, 4.18, 6.95], [-0.0, 2.78, 8.86], [1.39, 4.17, 10.82], [0.01, 2.77, 12.78], [1.4, 4.17, 14.74], [0.27, 2.66, 16.81], [-1.39, 1.39, 6.95], [-0.0, 5.57, 8.86], [-1.39, 1.39, 10.82], [-0.0, 5.56, 12.78], [-1.4, 1.39, 14.76], [-0.09, 5.32, 16.8], [-2.08, 7.65, 28.89], [1.4, 4.17, 27.65], [-2.08, 7.66, 26.29], [1.4, 4.18, 25.02], [-2.08, 7.66, 23.7], [-2.77, 2.79, 22.51], [-2.37, 7.56, 20.98], [1.41, 4.18, 18.91], [-1.62, 7.64, 18.55], [-3.47, 4.87, 28.89], [0.01, 1.39, 27.65], [-3.47, 4.87, 26.29], [0.01, 1.4, 25.02], [-3.47, 4.87, 23.7], [-1.38, 5.57, 22.34], [-3.56, 5.17, 20.98], [0.02, 1.39, 19.73], [-3.48, 4.41, 18.55], [0.7, 6.26, 28.89], [-1.38, 5.57, 27.65], [0.71, 6.27, 26.29], [-1.38, 5.57, 25.02], [0.71, 6.27, 23.7], [0.01, 1.4, 22.34], [0.81, 5.96, 20.98], [-1.38, 5.57, 19.72], [-2.05, 1.15, 18.54], [-0.69, 3.48, 28.89], [-2.78, 2.78, 27.65], [-0.69, 3.48, 26.29], [-2.77, 2.79, 25.02], [-0.68, 3.48, 23.7], [1.4, 4.18, 22.51], [-0.38, 3.58, 20.98], [-2.76, 2.78, 20.19], [-1.14, 3.5, 18.54]], "relaxed_positions_A": [[-1.39, 4.18, 6.95], [-2.78, 2.78, 8.86], [-1.39, 4.17, 10.82], [-2.78, 2.78, 12.76], [-1.41, 4.16, 14.74], [-2.78, 2.78, 16.7], [-1.39, 6.96, 6.95], [-2.78, 5.57, 8.86], [-1.39, 6.96, 10.82], [-2.78, 5.58, 12.77], [-1.37, 6.97, 14.73], [-2.65, 5.81, 16.8], [-4.17, 4.18, 6.95], [2.78, 5.57, 8.86], [-4.18, 4.17, 10.82], [-0.01, 0.01, 12.77], [-4.16, 4.16, 14.73], [-0.23, 0.12, 16.79], [1.39, 4.18, 6.95], [-0.0, 2.78, 8.86], [1.39, 4.17, 10.82], [0.01, 2.78, 12.77], [1.4, 4.17, 14.74], [0.25, 2.66, 16.8], [-1.39, 1.39, 6.95], [-0.0, 5.57, 8.86], [-1.39, 1.39, 10.82], [-0.0, 5.56, 12.77], [-1.4, 1.41, 14.74], [-0.12, 5.32, 16.79], [-2.09, 7.65, 28.87], [1.39, 4.17, 27.63], [-2.08, 7.66, 26.26], [1.4, 4.18, 24.99], [-2.08, 7.66, 23.68], [-2.78, 2.79, 22.49], [-2.35, 7.58, 20.96], [1.4, 4.18, 18.86], [-1.63, 7.63, 18.53], [-3.48, 4.87, 28.87], [0.0, 1.39, 27.63], [-3.47, 4.87, 26.26], [0.0, 1.4, 24.99], [-3.47, 4.87, 23.68], [-1.38, 5.57, 22.31], [-3.55, 5.14, 20.96], [0.01, 1.39, 19.71], [-3.5, 4.42, 18.53], [0.7, 6.26, 28.87], [-1.39, 5.56, 27.63], [0.7, 6.27, 26.26], [-1.39, 5.57, 24.99], [0.7, 6.26, 23.68], [0.01, 1.4, 22.31], [0.78, 5.99, 20.96], [-1.39, 5.57, 19.71], [-2.05, 1.15, 18.53], [-0.7, 3.48, 28.87], [-2.78, 2.78, 27.63], [-0.69, 3.48, 26.26], [-2.78, 2.79, 24.99], [-0.69, 3.48, 23.68], [1.4, 4.18, 22.48], [-0.42, 3.56, 20.96], [-2.77, 2.78, 20.17], [-1.14, 3.51, 18.53]], "largest_force_eV_per_A": 0.013}, "run_times": ["structure search with the learned potential PET-MAD and D3 (66 atoms): 82 s on 16 vCPUs (Intel Xeon).", "r²SCAN+rVV10 relaxation of a slab in our DFT code, 3 runs (30 to 66 atoms): 28 to 254 s each on 16 vCPUs (AMD EPYC, Intel Xeon).", "r²SCAN+rVV10 single point of a slab in our DFT code, 3 runs (30 to 66 atoms): 38 to 306 s each on 16 vCPUs (AMD EPYC, Intel Xeon)."]}